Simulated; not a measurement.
{"formula": "SrCu2(BO3)2", "space_group": "I4/mcm", "property": "surface energy and band edges", "of": {"face": "(1 1 2)", "termination": "O (out of 3 O), with B at 0.63 Å, 2 O at 0.98 Å, Cu at 1.70 Å, 2 O (out of 3 O) at 1.84 Å and Sr2Cu2B2O2 at 2.37 Å beneath it as cut"}, "method": {"name": "r²SCAN on a slab, with HSE06 for the band edges that are marked so", "program": "dft", "known_error": "Magnets with a gap are untested, and on ten faces of other crystals ionisation energies were on average 0.8 eV too low in r²SCAN and 0.4 eV off in HSE06, and up to 1.7 and 1.1 too low."}, "notes": ["The band edges are the crystal's own, and leave out the face's states in the gap.", "The moments are sizes, for each element's outermost atoms, however deep those lie. Each is within a sphere whose radius is about 0.4 of its atom's shortest bond, so a change in that bond at the face changes the value by that alone.", "The cut isn't flat, but goes round some atoms.", "The cut breaks 8.7 Sr–O (2.63 Å) and 4.4 Cu–O (1.92 Å) bonds per nm², for the two new faces together.", "The slab's atoms weren't shaken in DFT, so any distortion that orders the orbitals at the face may have been missed. In our tests with a U on six faces whose ions have a choice of orbitals, shaking lowered two surface energies, by 12 and 23%.", "The slab is bare and stoichiometric. A learned potential (PET-OMat) chose its cut and starting positions, from which r²SCAN relaxed it, with its middle held. A reconstruction may have been missed.", "The remaining notes are on the crystal's structure and ground state.", "A non-collinear magnetic order, of which none was calculated, may be lower.", "r²SCAN can choose the wrong magnetic order, or give one to a crystal that really has none."], "caution": "Some of these results are doubtful; see the notes after them.", "structure": {"cell": {"a": 9.018, "c": 6.652}, "sites": [["Sr", "4a", 0, 0, 0.25], ["Cu", "8h", 0.1146, 0.6146, 0], ["B", "8h", 0.2959, 0.7959, 0], ["O", "8h", 0.4026, 0.9026, 0], ["O", "16k", 0.1461, 0.8276, 0]], "relaxed_in": "r²SCAN", "starting_structure": "a measured one from the Crystallography Open Database", "slab": {"atoms": 132, "thickness_A": 17.7, "surface_cell": {"a": 7.19, "b": 12.75, "gamma": 90.0}}}, "values": {"surface_energy_J_per_m2": 0.73, "ionisation_energy_eV": 5.61, "electron_affinity_eV": 4.13, "ionisation_energy_hse06_eV": 6.72, "electron_affinity_hse06_eV": 2.87, "gap_at_face_eV": 0.48, "filled_surface_states_above_valence_top_eV": 0.27, "empty_surface_states_below_conduction_bottom_eV": 0.73, "tensile_surface_stress_averaged_over_directions_N_per_m": 0.2, "outer_atoms_move_out_from_slab_middle_A": {"O": -0.95}, "moment_within_spheres_of_topmost_atoms_μB": {"Cu": 0.04}, "their_moment_within_spheres_in_the_crystal_μB": {"Cu": 0.65}}, "ground_state": {"method": "r²SCAN", "program": "dft", "energy_above_hull_meV_per_atom": 35, "magnetic_order": "antiferromagnetic"}, "notes_on_the_results": {"notes": ["Those differ slightly, which adds to the error of any difference between the runs, and can by itself fail a check.", "The slab was started in the crystal's magnetic order, and no other was tried, but the spins of some Cu atoms near a face turned over.", "The remaining notes are on the crystal's structure and ground state.", "Without a U, the gap in r²SCAN of a compound with moments on an open d shell can be several times too narrow."]}, "run_times": {"this_property": ["The learned potential PET-OMat, first guess at the structure, which DFT may not use (22 atoms): 12 s on 4 vCPUs (AMD EPYC).", "The learned potential PET-OMat, screening and relaxations of candidate slabs, 4 runs: from 2.4 min (at most 96 atoms, 1 face) to 8.0 min (at most 200 atoms, 5 faces) on 16 vCPUs (AMD EPYC), summing to 21 min.", "r²SCAN relaxation in a fixed cell, 6 runs (spin-polarised, cell with vacuum): from 75 s (88 atoms, 4 k-points, 6 steps) to 8.8 min (132 atoms, 8 k-points, 8 steps) on 16 vCPUs (Intel Xeon), summing to 26 min.", "r²SCAN single point, 13 runs (spin-polarised): from 24 s (22 atoms, 72 k-points) to 11 min (132 atoms, 12 k-points, cell with vacuum) on 16 vCPUs, summing to 37 min.", "r²SCAN single point with band energies, 3 runs (spin-polarised, cell with vacuum): from 3.1 min (66 atoms, 16 k-points, bands at 20 k-points) to 19 min (132 atoms, 12 k-points, bands at 17 k-points) on 16 vCPUs (Intel Xeon), summing to 31 min.", "r²SCAN single point with band energies (22 atoms, 45 k-points, bands at 1 k-point, spin-polarised): 30 s on 4 vCPUs (Intel Xeon).", "HSE06 single point with band energies (22 atoms, 45 k-points, bands at 2 k-points, spin-polarised): 1.8 min on 16 vCPUs (AMD EPYC).", "HSE06 single point, 3 runs (spin-polarised, cell with vacuum): from 6.3 min (44 atoms, 9 k-points) to 31 min (88 atoms, 6 k-points) on 16 vCPUs (Intel Xeon), summing to 47 min.", "r²SCAN relaxation in a fixed cell, with its SCF unconverged (88 atoms, 6 k-points, spin-polarised, cell with vacuum): 46 min on 16 vCPUs (Intel Xeon).", "r²SCAN relaxation in a fixed cell (88 atoms, 6 k-points, spin-polarised, cell with vacuum, 9 steps): 2.0 h on 32 vCPUs (Intel Xeon).", "Together these used 121 vCPU-hours.", "These runs were for 4 cuts of its faces together."]}}